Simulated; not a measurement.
{"material": "amorphous SiO₂/largely crystalline HfO₂ with an oxide layer of 75% Mo and 25% Sc", "family": "dipole layers between amorphous silica and largely crystalline hafnia", "design": {"dopant": "Sc", "codopant": "Mo", "share": 75}, "added_cations_1e14_per_cm2": {"Mo": 5.44, "Sc": 1.81}, "method": "Learned potentials made this structure. NEP89 quenched the two films, and PET-MAD relaxed them, and then, with every mass set to 25 u, melted the middle of the stack at 5000 K, held it at 3200 K for 4.5 ps, cooled it to 1400 K in 9 ps and then to 100 K, and relaxed it. r²SCAN at 500 eV (PAW, Γ point, dipole correction) then relaxed it for up to 12 steps, towards 0.12 eV/Å. Atoms tagged 0 stayed where the potentials put them, and those tagged 2 moved as one body. The undoped stacks' and crystalline oxides' values were calculated beforehand in the DFT code, with the same PAW files. A threshold shift is the vacuum step of a blank, which is the same stack with a layer of HfO₂, less this stack's.", "check_against_measurements": "This method missed its check: for six elements, differences between mean shifts were 0.32 V off, where 0.25 was allowed and predicting no change gives 0.44. That supports a large change's direction, and not its size. The other quantities are unchecked. No measured shift was compared for Mo. Measured with Sc alone, in other stacks: −0.05 V for a whole film of its oxide, with fixed charge taken out (Adachi et al., ECS Transactions 11(4), 157, 2007).", "limits": "There is no silicon channel, gate metal or fixed charge, and the layer was put at the interface by hand. The potentials have no explicit long-range electrostatics. PET-MAD's energies favour large dipoles more than r²SCAN's do, so it probably exaggerates differences between layers. The slab's free faces can set its gap. The melt's height is fixed by an assumed volume for each oxide, which the added thickness mostly repeats.", "note": "This is one small glass. Its step scatters from glass to glass by 0.6 to 1.2 V, depending on the layer, so only the mean of many is a prediction. A state's shares are as the DFT code divides it among the atoms, and another division would give other shares.", "zero_of_the_shifts": "The blank only adds HfO₂ to HfO₂, which should shift nothing, yet its vacuum step lies 0.26 ± 0.05 V from that of the stack with no layer, for an unknown cause. So the zero of these shifts is unsure by about that much, and those from the blank were mostly more negative than the measured ones. This layer's mean shift is negative from the blank and positive from the stack with no layer, so the calculation doesn't show which way it moves a threshold.", "threshold_shift_of_all_cells_V": {"mean": -0.142, "standard_error": 0.07, "cells": 127, "mean_from_the_stack_with_no_layer": 0.121}, "r2SCAN": {"vacuum_step_hafnia_less_silica_eV": -0.669, "slab_gap_eV": 2.356, "highest_filled_state_shares": {"Si": 0.0, "O": 0.95, "Hf": 0.04, "Mo": 0.0, "Sc": 0.0}, "lowest_empty_state_shares": {"Si": 0.0, "O": 0.37, "Hf": 0.02, "Mo": 0.59, "Sc": 0.02}, "threshold_shift_V": -1.184, "largest_force_left_eV_per_angstrom": 0.104, "dopants": {"Mo": {"effective_coordination_number": 3.98, "oxygen_bond_angstrom": 1.793, "share_of_its_oxygens_on_Si": 0.12, "share_of_its_oxygens_on_Hf": 0.58}, "Sc": {"effective_coordination_number": 4.67, "oxygen_bond_angstrom": 2.05, "share_of_its_oxygens_on_Si": 0.11, "share_of_its_oxygens_on_Hf": 0.56}}, "Si_O_Si_bridges": 46, "oxygens_on_one_Si": 4, "O_O_bonds": 0}, "structure_from_the_learned_potentials": {"cell_angstrom": [10.5, 10.5, 30.0], "elements": "Si Si Si O O O O O Si O O O O O O O O O Si O Si O O O Si O O O O O Si O Si O O Si Si O Si Si Si O O O Si O O O Si O O Si O Si Si O O O O O O O O Si O O O Si Si O Si Si Hf O O Hf Hf O Hf O O O O O O Hf O Hf O Hf Hf O O Hf Hf O O O O Hf O O Hf O O O O Hf Hf Hf O Hf O O O O O Hf O O O O O Hf O Hf Hf O Hf O O O Hf O Hf O O O O O Hf O O O O O Mo O Sc O O O O Mo Mo Mo O O O O O O Sc O Mo O O O O O O O Mo", "tags": "10100011001001011011010010101011010110001111011001101101000110010101100012212221222112122222121212221112112111221111212111212122111122222121112111111111111111111111111111111", "positions_angstrom": [[4.763, 7.987, 11.187], [5.356, 6.507, 5.733], [5.49, 1.654, 9.105], [4.18, 5.397, 5.572], [1.628, 4.806, 5.5], [1.114, 8.47, 7.667], [4.344, 2.307, 10.079], [1.478, 1.568, 14.869], [8.049, 5.33, 5.945], [6.78, 2.412, 8.398], [9.19, 2.945, 16.831], [6.089, 2.103, 5.881], [2.906, 4.525, 7.796], [2.989, 2.198, 12.289], [0.042, 10.028, 5.868], [4.163, 2.74, 14.633], [5.049, 6.583, 11.938], [6.75, 5.894, 5.14], [2.895, 5.595, 9.028], [3.263, 10.478, 10.872], [1.043, 8.726, 6.075], [5.407, 8.018, 9.695], [2.514, 9.02, 5.516], [9.442, 9.755, 8.201], [0.475, 2.152, 9.183], [4.476, 9.098, 7.419], [3.129, 8.043, 11.114], [7.927, 3.803, 6.453], [1.416, 9.481, 12.556], [8.487, 1.21, 6.65], [9.99, 3.979, 10.181], [1.692, 1.598, 10.026], [0.017, 8.71, 8.825], [0.124, 4.561, 11.554], [3.513, 2.834, 5.859], [3.077, 1.584, 10.794], [0.711, 8.208, 13.292], [0.571, 7.324, 5.414], [4.574, 1.642, 6.232], [4.758, 7.742, 8.253], [4.409, 2.547, 13.023], [9.62, 2.362, 10.148], [6.143, 0.556, 10.148], [5.447, 1.35, 12.65], [0.358, 5.767, 5.853], [0.704, 3.745, 9.084], [0.906, 9.266, 10.057], [5.62, 6.753, 7.316], [9.351, 6.058, 8.379], [1.596, 5.962, 9.95], [8.914, 4.962, 9.495], [4.083, 9.208, 5.838], [3.976, 5.065, 10.129], [1.225, 5.766, 11.518], [9.804, 0.37, 7.072], [9.665, 7.407, 9.206], [4.896, 7.964, 5.114], [0.142, 5.61, 7.474], [4.504, 1.344, 7.837], [2.063, 9.328, 16.954], [2.626, 5.44, 12.372], [0.369, 1.413, 7.777], [4.37, 0.25, 5.414], [4.181, 5.227, 11.739], [9.456, 5.36, 5.118], [0.506, 7.058, 12.138], [3.315, 7.041, 8.419], [2.132, 9.332, 11.113], [6.099, 0.182, 11.739], [8.207, 6.273, 7.265], [3.06, 4.377, 6.173], [7.349, 2.369, 6.862], [1.238, 6.974, 20.548], [9.977, 5.186, 24.83], [6.48, 7.992, 24.885], [8.039, 10.484, 20.772], [1.23, 9.144, 24.454], [9.979, 10.436, 24.831], [8.228, 3.893, 24.459], [8.191, 0.087, 16.38], [1.229, 7.674, 23.064], [1.227, 5.149, 22.872], [2.977, 5.186, 24.826], [3.207, 6.497, 21.197], [9.132, 5.468, 15.537], [2.979, 1.31, 23.356], [2.992, 1.22, 21.369], [8.231, 9.143, 24.459], [6.476, 2.743, 24.886], [6.478, 1.307, 23.361], [1.228, 3.894, 24.454], [8.226, 2.422, 23.072], [2.979, 4.277, 19.696], [2.979, 6.56, 23.356], [8.351, 5.21, 20.594], [4.737, 10.399, 22.873], [9.936, 6.409, 21.231], [2.98, 7.996, 24.881], [4.734, 5.15, 22.874], [4.729, 3.893, 24.456], [5.708, 0.723, 18.767], [1.449, 6.401, 18.714], [4.924, 7.787, 20.364], [8.229, 7.673, 23.07], [6.359, 3.144, 17.576], [9.699, 3.117, 14.004], [8.228, 5.146, 22.876], [3.164, 5.682, 18.102], [8.282, 6.665, 17.066], [1.35, 0.145, 20.708], [4.731, 7.674, 23.068], [9.976, 1.307, 23.358], [8.488, 9.337, 19.249], [9.927, 0.73, 21.197], [1.201, 1.983, 19.701], [0.871, 8.823, 20.217], [8.228, 10.397, 22.876], [5.383, 4.372, 15.766], [6.478, 5.184, 24.833], [9.759, 8.151, 16.847], [1.347, 2.951, 17.373], [6.274, 6.323, 21.228], [1.227, 10.399, 22.872], [10.071, 2.412, 18.616], [9.982, 7.995, 24.882], [4.666, 0.264, 20.686], [4.732, 9.144, 24.456], [1.226, 2.422, 23.065], [2.908, 2.437, 18.771], [6.505, 1.249, 21.237], [6.669, 3.908, 20.274], [9.52, 3.824, 19.871], [6.48, 6.557, 23.36], [4.729, 2.424, 23.066], [9.978, 6.558, 23.357], [6.479, 10.434, 24.835], [2.98, 10.436, 24.824], [4.82, 6.027, 19.164], [2.977, 2.746, 24.88], [3.769, 3.976, 17.099], [4.75, 4.692, 20.736], [3.559, 9.098, 20.884], [9.979, 2.745, 24.883], [4.603, 9.634, 15.951], [7.206, 8.297, 17.262], [7.577, 10.348, 12.386], [2.345, 2.693, 15.742], [3.628, 6.717, 16.47], [5.509, 7.844, 16.416], [8.177, 1.608, 19.274], [7.023, 3.512, 14.875], [3.393, 1.422, 16.926], [5.399, 9.224, 12.006], [6.465, 2.32, 19.081], [7.928, 8.697, 13.223], [9.043, 9.66, 17.519], [7.834, 7.502, 12.055], [6.232, 9.25, 20.737], [4.696, 2.617, 19.928], [4.616, 5.48, 14.412], [4.473, 8.58, 18.351], [8.306, 6.104, 18.879], [2.793, 6.105, 14.713], [10.302, 0.368, 18.055], [8.776, 3.725, 15.268], [6.46, 5.906, 16.479], [1.61, 7.616, 14.439], [1.902, 4.288, 15.059], [4.924, 3.925, 12.326], [3.118, 0.353, 19.121], [9.697, 8.678, 13.768], [6.86, 8.238, 14.518], [3.554, 9.95, 17.362]]}, "structure_after_r2SCAN": {"cell_angstrom": [10.5, 10.5, 30.0], "elements": "Si Si Si O O O O O Si O O O O O O O O O Si O Si O O O Si O O O O O Si O Si O O Si Si O Si Si Si O O O Si O O O Si O O Si O Si Si O O O O O O O O Si O O O Si Si O Si Si Hf O O Hf Hf O Hf O O O O O O Hf O Hf O Hf Hf O O Hf Hf O O O O Hf O O Hf O O O O Hf Hf Hf O Hf O O O O O Hf O O O O O Hf O Hf Hf O Hf O O O Hf O Hf O O O O O Hf O O O O O Mo O Sc O O O O Mo Mo Mo O O O O O O Sc O Mo O O O O O O O Mo", "tags": "10100011001001011011010010101011010110001111011001101101000110010101100012212221222112122222121212221112112111221111212111212122111122222121112111111111111111111111111111111", "positions_angstrom": [[4.798, 7.978, 11.17], [5.356, 6.507, 5.733], [5.506, 1.633, 9.098], [4.18, 5.397, 5.572], [1.628, 4.806, 5.5], [1.114, 8.47, 7.667], [4.384, 2.29, 10.084], [1.693, 1.623, 14.944], [8.049, 5.33, 5.945], [6.78, 2.412, 8.398], [9.555, 3.006, 16.78], [6.089, 2.103, 5.881], [2.906, 4.525, 7.796], [3.088, 2.151, 12.309], [0.042, 10.028, 5.868], [4.38, 2.717, 14.604], [5.093, 6.575, 11.914], [6.75, 5.894, 5.14], [2.926, 5.588, 9.026], [3.28, 10.462, 10.811], [1.043, 8.726, 6.075], [5.438, 8.012, 9.678], [2.514, 9.02, 5.516], [9.442, 9.755, 8.201], [0.493, 2.153, 9.187], [4.476, 9.098, 7.419], [3.167, 8.029, 11.086], [7.927, 3.803, 6.453], [1.506, 9.465, 12.554], [8.487, 1.21, 6.65], [10.011, 3.978, 10.176], [1.721, 1.649, 10.048], [0.017, 8.71, 8.825], [0.165, 4.553, 11.541], [3.513, 2.834, 5.859], [3.115, 1.569, 10.798], [0.842, 8.183, 13.314], [0.571, 7.324, 5.414], [4.574, 1.642, 6.232], [4.758, 7.742, 8.253], [4.531, 2.523, 12.989], [9.645, 2.362, 10.155], [6.176, 0.511, 10.102], [5.568, 1.331, 12.599], [0.358, 5.767, 5.853], [0.702, 3.745, 9.053], [0.909, 9.257, 10.062], [5.62, 6.753, 7.316], [9.351, 6.058, 8.379], [1.636, 5.936, 9.957], [8.928, 4.96, 9.498], [4.083, 9.208, 5.838], [4.038, 5.06, 10.092], [1.292, 5.734, 11.53], [9.804, 0.37, 7.072], [9.671, 7.404, 9.204], [4.896, 7.964, 5.114], [0.142, 5.61, 7.474], [4.504, 1.344, 7.837], [2.378, 9.311, 17.036], [2.706, 5.386, 12.343], [0.369, 1.413, 7.777], [4.37, 0.25, 5.414], [4.252, 5.203, 11.703], [9.456, 5.36, 5.118], [0.607, 7.032, 12.169], [3.315, 7.041, 8.419], [2.165, 9.314, 11.09], [6.183, 0.142, 11.698], [8.207, 6.273, 7.265], [3.06, 4.377, 6.173], [7.349, 2.369, 6.862], [1.668, 6.987, 20.563], [10.422, 5.179, 24.81], [6.925, 7.986, 24.865], [8.477, 10.488, 20.728], [1.675, 9.137, 24.434], [10.424, 10.429, 24.811], [8.672, 3.886, 24.439], [8.382, 0.076, 16.248], [1.674, 7.667, 23.044], [1.672, 5.142, 22.852], [3.422, 5.179, 24.806], [3.648, 6.496, 21.18], [9.382, 5.495, 15.438], [3.424, 1.303, 23.336], [3.426, 1.245, 21.34], [8.676, 9.136, 24.439], [6.92, 2.736, 24.866], [6.923, 1.3, 23.341], [1.673, 3.887, 24.434], [8.671, 2.415, 23.052], [3.385, 4.258, 19.708], [3.424, 6.553, 23.336], [8.781, 5.229, 20.548], [5.182, 10.392, 22.853], [10.36, 6.418, 21.205], [3.424, 7.989, 24.861], [5.179, 5.143, 22.854], [5.174, 3.886, 24.436], [6.144, 0.748, 18.748], [1.862, 6.398, 18.744], [5.34, 7.794, 20.335], [8.674, 7.666, 23.05], [6.766, 3.184, 17.56], [9.993, 3.148, 13.943], [8.673, 5.14, 22.856], [3.548, 5.644, 18.117], [8.589, 6.683, 17.011], [1.793, 0.124, 20.719], [5.176, 7.667, 23.048], [10.421, 1.3, 23.338], [8.878, 9.425, 19.133], [10.364, 0.704, 21.177], [1.588, 1.865, 19.599], [1.291, 8.824, 20.187], [8.673, 10.39, 22.856], [5.694, 4.371, 15.714], [6.923, 5.177, 24.813], [10.022, 8.178, 16.71], [1.725, 3.063, 17.415], [6.7, 6.326, 21.197], [1.672, 10.392, 22.852], [10.471, 2.432, 18.546], [10.427, 7.988, 24.862], [5.118, 0.28, 20.676], [5.177, 9.137, 24.436], [1.671, 2.416, 23.045], [3.326, 2.427, 18.776], [6.957, 1.251, 21.217], [7.102, 3.909, 20.271], [9.94, 3.848, 19.814], [6.925, 6.55, 23.34], [5.174, 2.417, 23.046], [10.423, 6.552, 23.338], [6.924, 10.427, 24.815], [3.425, 10.429, 24.804], [5.221, 6.017, 19.137], [3.422, 2.739, 24.86], [4.152, 3.943, 17.098], [5.185, 4.693, 20.727], [3.986, 9.111, 20.874], [10.424, 2.738, 24.863], [4.882, 9.614, 15.926], [7.496, 8.283, 17.244], [7.672, 10.297, 12.306], [2.638, 2.722, 15.764], [3.931, 6.704, 16.472], [5.795, 7.837, 16.409], [8.608, 1.631, 19.252], [7.312, 3.511, 14.816], [3.678, 1.409, 16.915], [5.442, 9.211, 11.986], [6.896, 2.345, 19.059], [8.075, 8.678, 13.187], [9.33, 9.714, 17.368], [7.977, 7.465, 12.038], [6.661, 9.248, 20.688], [5.126, 2.627, 19.914], [4.836, 5.441, 14.383], [4.821, 8.574, 18.335], [8.684, 6.102, 18.82], [3.048, 6.144, 14.746], [10.585, 0.451, 17.765], [9.069, 3.738, 15.214], [6.75, 5.917, 16.414], [1.777, 7.607, 14.44], [2.196, 4.326, 15.092], [5.006, 3.901, 12.266], [3.594, 0.349, 19.118], [9.825, 8.672, 13.769], [7.016, 8.224, 14.484], [3.881, 9.95, 17.368]]}, "run_times": ["melt and quench of 2 cells with the learned potential PET-MAD, 64 runs (173 atoms): 3,276 to 6,754 s each on 4 vCPUs (AMD EPYC).", "r²SCAN relaxation, 128 runs (173 atoms): 110 to 1,056 s each on 16 vCPUs (AMD EPYC, Intel Xeon).", "HSE06 single point, 4 runs (173 atoms): 512 to 878 s each on 16 vCPUs (AMD EPYC, Intel Xeon)."]}